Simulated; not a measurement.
{"property": "binding of a point defect to a dislocation", "host": "Si", "host_structure": "diamond-cubic", "dislocation": "Frank partial of vacancy type", "burgers_vector": "1/3⟨111⟩, 3.14 Å long", "line": "⟨110⟩", "fault_plane": "{111}", "form": "5/7 ring, with every atom fourfold (rings as seen along the line), which in r²SCAN lies 0.07 eV/Å above the lowest form found", "defect": "interstitial Hf", "series": ["Interstitials at the Frank partial of vacancy type in Si, by defect", "Interstitial Hf at the dislocations of Si, by dislocation", "Interstitial Hf at the Frank partial of vacancy type in diamond-cubic elements, by host"], "definition": "The defect's energy in the perfect crystal less that at its best place found at the core, each over the same cell without it, so that a positive value means attraction. The defect is defined by the atoms added and removed, and may take any shape. The main value has the Fermi level at the middle of each method's own gap, and on each side the charge that HSE06 makes stable there, among those found. The cores' own bands keep their filling.", "cell": "A periodic cell of 616 atoms, 15.4 Å long along the line, has two straight dislocations of opposite sign, joined by a ribbon of intrinsic stacking fault. Each lies 16 Å from the nearest other, and the cell was strained to cancel its mean stress, except along the line. One dislocation takes the defect.", "method": "Plane-wave PAW DFT in our DFT code, at 0 K, with no vibrations or spin–orbit coupling. Every run has a cutoff of 330 eV (the middle of its fade, and below the program's default for many elements) and Gaussian smearing of 0.01 eV. r²SCAN relaxed the structures, at its own lattice. The values in HSE06 and a dielectric-dependent r²SCAN hybrid (8.5% exact exchange, which is 1/ε∞ in r²SCAN) are single points on those. Each supercell's energy follows our DFT code's search for lower electronic states, magnetic ones included. The reference is a perfect supercell of 576 atoms with the same length along the line. Forces are under 0.02 eV/Å, at the k-point (¼, ¼, ¼). Charged cells have Kumagai and Oba's correction, with r²SCAN's static permittivity (a mean of 11.7), and the two cells are aligned by the potential at the atoms farthest from the cores. A charge counts only where our own test finds its carriers bound to the defect, and not spread through the cell or along a core. A carrier that only a hybrid's own relaxation would trap is missed.", "search": "At the core the learned potential PET-MAD made 96 relaxations, from unlike hollows and other places and from random leaps. At each charge of the main search another learned potential relaxed 76 starts. In 232 more in all, the interstitial had changed places with a near atom. DFT relaxed 25 structures: the lowest of those, and at other charges its own lowest. The perfect crystal was searched likewise, with 6 in DFT.", "known_errors": "This kind of calculation missed its small check against measurements. In Si, r²SCAN binds neutral O 44% and neutral B 90% more strongly than measured, and neutral Au 53% more weakly, though measurements average over sites. A weaker check of sites, mostly against images of nitride alloys, passed with 9 of 10: in eight cases in GaN, AlN and diamond (four from one experiment) r²SCAN puts the solute on the observed side of the core, as its size alone would, and in GaN it picks the dislocation that gathers more Al, but not the one that gathers more Mg. Binding energies in other hosts, and the charge levels, are unchecked. In 15 repeats, a cell with 1.8 times the atoms changed r²SCAN's binding by 0.025 eV (3%) on average, and by up to 0.08 eV (20%) for a charged dopant in GaAs. In 5, a longer line changed it by 0.016 eV (1%) on average. In 29 random cases, two searches from different seeds, one twice as wide and neither with exchanges of atoms, gave main values within 0.05 eV in 25. For a vacancy and an interstitial in SiC they differed by 0.6 and 0.7 eV (19 and 66%). In 6 cases the energy at some charge differed by over 0.1 eV, so the other charges and the levels are less sure. On 67 bindings in 14 semiconductors, r²SCAN in VASP differed by 0.024 eV (2%) on average, and at most by 0.18 eV (43%), for Cu in InP. That leaves out five in which VASP ended in another spin state, and those in which it gave no value. In 58 tests of r²SCAN, PBEsol and RPBE on small cells, these settings gave forces within 0.5% of those at 600 eV with the default cores.", "charge": {"at_the_core": 0, "in_the_perfect_crystal": 1}, "binding_energy_eV": {"r²SCAN": 1.86, "HSE06": 1.92, "dielectric-dependent r²SCAN hybrid": 1.88}, "agreement": "All find attraction. They span 0.06 eV, or 3% of their mean size.", "by_charge": {"+3": {"r²SCAN at the core": "not calculated", "r²SCAN in the perfect crystal": "10 Si at 2.51–2.85 Å, 1.0 μB, and metastable, as freeing carriers to a band gains 0.13 eV"}, "+2": {"r²SCAN at the core": "9 Si at 2.55–3.17 Å, 0.0 μB", "r²SCAN in the perfect crystal": "10 Si at 2.47–2.87 Å, 0.0 μB", "binding_eV": {"r²SCAN": 1.68, "HSE06": 1.68}}, "+1": {"r²SCAN at the core": "8 Si at 2.54–3.03 Å, 1.0 μB", "r²SCAN in the perfect crystal": "10 Si at 2.51–2.80 Å, 3.0 μB", "binding_eV": {"r²SCAN": 1.63, "HSE06": 1.68}}, "0": {"r²SCAN at the core": "8 Si at 2.56–2.91 Å, 0.0 μB", "r²SCAN in the perfect crystal": "10 Si at 2.48–2.87 Å, 0.0 μB", "binding_eV": {"r²SCAN": 2.1, "HSE06": 2.29}}, "−1": {"r²SCAN at the core": "9 Si at 2.56–3.04 Å, 1.0 μB, but not stable while the clean core is neutral, so the core itself may hold these carriers", "r²SCAN in the perfect crystal": "10 Si at 2.48–2.82 Å, 1.0 μB"}, "−2": {"r²SCAN at the core": "9 Si at 2.56–3.05 Å, 0.0 μB, but not stable while the clean core is neutral, so the core itself may hold these carriers", "r²SCAN in the perfect crystal": "10 Si at 2.49–2.80 Å, 0.0 μB, and metastable, as freeing carriers to a band gains 0.16 eV"}}, "charge_levels": {"about": "Transitions between the charges that count, in eV above the perfect crystal's valence edge, so with no shallow, hydrogen-like ones. HSE06 has only the charges that r²SCAN makes stable, or nearly so, in or near its gap, at the core or in the crystal. The core's are given only within the window in which the clean core stays neutral, as judged by the clean array's bands and by opening a bond to trap two carriers.", "r²SCAN": {"crystal's_gap": 0.77, "in_the_perfect_crystal": {"+1/0": 0.63, "0/−1": 0.72}, "window": [0.15, 0.54], "at_the_core": "none found", "binding_eV_with_the_Fermi_level_at_the_window's_ends": [1.63, 2.01]}, "HSE06": {"crystal's_gap": 1.15, "in_the_perfect_crystal": {"+3/+2": 0.07, "+2/+1": 0.25, "+1/0": 0.95, "0/−1": 1.1}, "window": [0.17, 0.92], "at_the_core": {"+2/+1": 0.25, "+1/0": 0.34}, "binding_eV_with_the_Fermi_level_at_the_window's_ends": [1.68, 2.26]}}, "by_place": {"about": "r²SCAN's binding at each unlike place that it relaxed, with the charge +1 there and in the perfect crystal.", "columns": ["x from the core's middle (Å)", "y", "the clean site's volume (% over the crystal's)", "nearest atoms", "binding (eV)"], "rows": [[1.2, -0.9, 1.1, "8 Si at 2.54–3.03 Å, with 1 μB, for 3 in the crystal", 1.63], [0.6, -2.5, 3.1, "8 Si at 2.52–2.98 Å, with 1 μB, for 3 in the crystal", 1.51], [1.5, 1.2, 2.8, "10 Si at 2.53–3.16 Å, with 1 μB, for 3 in the crystal", 1.48], [1.6, 1.2, 5.0, "8 Si at 2.56–2.87 Å, with 1 μB, for 3 in the crystal", 1.48], [0.9, -1.0, 1.1, "7 Si at 2.55–2.98 Å, with 1 μB, for 3 in the crystal", 1.34], [3.8, 1.1, 5.4, "8 Si at 2.54–3.03 Å, with 1 μB, for 3 in the crystal", 1.16], [-0.5, -2.0, 1.3, "10 Si at 2.55–3.08 Å, with 1 μB, for 3 in the crystal", 1.13]]}, "structures_in_r²SCAN": {"about": "Of the main states. Atoms are given in Å from the guest, with z along the line, and at the core y normal to {111}. The crystal's nearest neighbours are 2.36 Å apart. An interstitial's clean site is the six nearest atoms of the clean cell. A Löwdin charge depends on its basis, and suits only a comparison of the two places.", "clean_core": {"period_ang": 3.85, "in_7.70_ang_of_line": {"rings_of_3_4_5_or_7_atoms": {"5": 4, "7": 6}, "atoms_without_their_four_usual_neighbours": {}}, "shortest_and_longest_bonds_ang": {"Si–Si": [2.26, 2.56]}, "least_and_greatest_bond_angle_deg": [85, 134]}, "at_the_core": {"ang_from_the_core's_middle": 1.6, "side": "away from the extra half-plane (stretched)", "clean_site's_Voronoi_volume_percent_over_the_crystal's": 1.1, "electron's_potential_energy_at_the_clean_site_over_the_far_atoms'_eV": -0.12, "nearest_atoms": "8 Si at 2.56–2.91 Å", "host_atoms_that_moved_over_0.3_bonds": 3, "Lowdin_charge_e": 0.45, "moment_added_to_the_cell_muB": 0.0, "atoms": ["Hf 0.00 0.00 0.00", "Si 0.48 0.02 -2.52", "Si 1.84 1.54 0.92", "Si 0.21 -2.68 -0.31", "Si -1.54 0.66 2.12", "Si -1.69 0.77 -2.03", "Si -2.03 1.97 0.03", "Si 0.56 -0.30 2.82", "Si 1.84 1.64 -1.54", "Si -3.18 -1.03 1.76", "Si -3.25 -1.01 -2.10", "Si 1.43 -3.39 1.55", "Si 3.78 0.26 1.41", "Si 1.37 -3.27 -2.30"]}, "in_the_perfect_crystal": {"nearest_atoms": "10 Si at 2.51–2.80 Å", "host_atoms_that_moved_over_0.3_bonds": 0, "Lowdin_charge_e": 0.06, "moment_added_to_the_cell_muB": 3.0, "guest's_Hirshfeld_moment_muB": 0.8, "charge_correction_eV": 0.07, "atoms": ["Hf 0.00 0.00 0.00", "Si 1.19 -0.84 -2.05", "Si 1.19 -0.84 2.05", "Si -2.37 -0.84 0.00", "Si 0.00 2.51 0.00", "Si -2.29 1.62 0.00", "Si 1.15 1.62 -1.98", "Si 1.15 1.62 1.98", "Si -1.14 -1.62 -1.98", "Si -1.14 -1.62 1.98", "Si 2.29 -1.62 0.00"]}}, "run_times": ["r²SCAN relaxation of the host alone in the dipole's cell, with a search for lower electronic states, in our DFT code (616 atoms): 462 s on 32 vCPUs (AMD EPYC).", "a search of a defect's sites and shapes, with the learned potential PET-MAD, 2 runs (576 to 616 atoms): 298 s each on 16 vCPUs (AMD EPYC, Intel Xeon).", "r²SCAN relaxation of the defect in the dipole's cell, with a search for lower electronic states, in our DFT code, 25 runs (617 atoms): 50 to 164 s each on one H100.", "relaxations with a learned potential, and not DFT, 21 runs (577 to 617 atoms): 6 to 18 s each on one shared H100.", "r²SCAN relaxation of the host after the guest has left, in the dipole's cell, with a search for lower electronic states, in our DFT code, 6 runs (616 atoms): 30 to 37 s each on one H100.", "HSE06 single point of the defect in the dipole's cell, with a search for lower electronic states, in our DFT code, 5 runs (617 atoms): 62 to 77 s each on one H100.", "HSE06 single point of the host alone in the dipole's cell, with a search for lower electronic states, in our DFT code (616 atoms): 51 s on one H200.", "r²SCAN relaxation of carriers that the clean core traps, in the dipole's cell, with a search for lower electronic states, in our DFT code, 2 runs (616 atoms): 401 to 707 s each on 32 vCPUs (AMD EPYC).", "dielectric-dependent r²SCAN hybrid single point of the defect in the dipole's cell, with a search for lower electronic states, in our DFT code (617 atoms): 99 s on one H100.", "dielectric-dependent r²SCAN hybrid single point of the host alone in the dipole's cell, with a search for lower electronic states, in our DFT code (616 atoms): 67 s on one H200.", "r²SCAN relaxation of the host alone in the perfect supercell, with a search for lower electronic states, in our DFT code (576 atoms): 321 s on 32 vCPUs (AMD EPYC).", "r²SCAN relaxation of the defect in the perfect supercell, with a search for lower electronic states, in our DFT code, 6 runs (577 atoms): 48 to 166 s each on one H100.", "HSE06 single point of the defect in the perfect supercell, with a search for lower electronic states, in our DFT code, 6 runs (577 atoms): 71 to 604 s each on one H100.", "HSE06 single point of the host alone in the perfect supercell, with a search for lower electronic states, in our DFT code (576 atoms): 47 s on one H100.", "dielectric-dependent r²SCAN hybrid single point of the defect in the perfect supercell, with a search for lower electronic states, in our DFT code (577 atoms): 70 s on one H100.", "dielectric-dependent r²SCAN hybrid single point of the host alone in the perfect supercell, with a search for lower electronic states, in our DFT code (576 atoms): 56 s on one H200."]}